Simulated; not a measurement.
{"title": "Selective deposition: Hf(OiPr)₄ [tetraisopropoxohafnium] on a layer of the inhibitor aniline on bare Ru(0001)", "layer": {"each_molecule_binds_by": "aniline → C₆H₆N* + ½ H₂", "molecules_in_the_full_cell": 3, "molecules_per_nm2": 1.9, "note": "The layer is taken as given here, whether or not it would form and last at a process's temperature."}, "notation": "A star marks what is bound to the surface, and an inhibitor's group is written as its formula in square brackets.", "series": [{"series": "Selective deposition: Hf(OiPr)₄ [tetraisopropoxohafnium] on a layer of aniline on each surface", "what_changes": "the surface"}, {"series": "Selective deposition: each precursor on a layer of aniline on bare Ru(0001)", "what_changes": "the precursor"}, {"series": "Selective deposition: Hf(OiPr)₄ [tetraisopropoxohafnium] on a layer of each inhibitor on bare Ru(0001)", "what_changes": "the inhibitor"}], "method": {"slab": "The slab was cut from the bulk crystal, with 4 atomic layers. The lowest 2 are held at the bulk's places. Its pattern was then repeated in a wider cell. Learned potentials proposed the layer's packing. For this record DFT relaxed all but the 50 held atoms of the slab's 139 (Ru₁₀₀C₁₈H₁₈N₃), in a periodic cell of 13.49 by 13.49 Å at 120° (1.57 nm²) that is 27.5 Å high. Those atoms and that height are the full layer's.", "dft": "Plane-wave PAW DFT, with a cutoff of 540 eV (around which the plane waves fade out), a 2×2 mesh of k-points shifted from Γ by 0.5 and 0.5 of a step, Gaussian smearing of 0.2 eV and a dipole correction. Each gas is one molecule in a box, at the same cutoff. Structures were converged on r²SCAN+rVV10's own forces, to 0.05 eV/Å, or at worst 0.1, unless a doubt says otherwise, by our optimiser, in which a learned potential only chooses the next point. Each energy is then a single point with a search for lower electronic states, magnetic ones included. The values in optB88-vdW and rev-vdW-DF2 are such single points on r²SCAN+rVV10's structures, and not those methods' own minima or saddles.", "search": "The structures were proposed by the potential PET-MAD (PET-MAD-S 1.6, learned from r²SCAN without spin), with D3(BJ) added. For binding, the whole precursor was dropped on the layer from up to 32 starts, and the lowest were briefly annealed with the layer. A reaction's own start counts as bound too, unless the potential's way in to it has a hump that would hinder it. A lower start behind such a hump is noted, or listed as a reaction if it binds by over 1.8 eV. Each search's energies count from the lowest, in DFT, of a few forms of the layer alone, among them any lower one that it had itself made. These reactions were searched, unless a note says otherwise: the sort that is fastest on the clean face and up to two others, at the roomiest places that the layer leaves, and the likeliest of a few sorts of attack on the inhibitor. For each, the precursor was lowered into the layer from up to 32 starts, held with its bonds half made, and annealed. The lowest structures were climbed to saddles, or scanned along those bonds. Where the top was low, the precursor was also drawn back out by stages, to look for a higher point on its way in. DFT then converged the best path's top and its products, but didn't follow the path between them. A saddle has a negative curvature in DFT along the reacting bonds, and may have soft unstable motions besides. Where none was reached, the top is a structure that springs held, without the springs' energy, which can lie above or below the true saddle. Where the way in has a top too, the values are for the one whose free energy at 500 K is estimated to be higher, and each rate takes whichever is higher by its own method and temperature. A second learned potential also annealed some of the best structures, and its structure is used where DFT found that clearly lower. A lower pose or path, or another reaction altogether, may exist.", "states": "All of these are r²SCAN+rVV10's, unless a key names another method. An atom's number is its place in the cell, and a bonded neighbour is any atom within about 1.3 times the sum of the covalent radii, which at a saddle can be a mere contact. Energies count from the surface before the step, with any arriving gas far away. The dipole is the whole cell's, and is positive where its positive end is on top. The room above a site is the mean distance to the inhibitors' nearest heavy atom from points 1.5, 3 and 4.5 Å above it, each counted up to 6 Å. Positions are those of the precursor and the atoms that hold it, with the vacuum along +z.", "rates": "Rates are by transition-state theory, from each named method's energies on r²SCAN+rVV10's structures, with a value for each temperature. The spread is the range of the methods' logarithms. rev-vdW-DF2 and optB88-vdW are close kin, so their agreement shows little. Gases are ideal, with their translation, rigid rotation, symmetry number and spin. Estimated vibrations come from a rule of ours, which turns a gas's rigid motions into soft vibrations and is fitted to calculated ones, so their prefactors are only typical ones. On 919 calculated states, most of them outside that fit, it misses the free energy's thermal part by 12% on average (about 13-fold in a rate at 280 °C), and by far more with bulky ligands, so it's shifted to match a like calculated state where there is one. For a bulky precursor that is bonded or reacting on an insulator's layer, that shift instead comes from fits of ours to how tightly its structure is held, made on about 4,000 calculated states. With each face left out in turn, they miss those states' thermal part by 5% on average (about threefold in a rate at 250 °C). They're less sure in the most crowded states, and at a top that is no saddle. On a conductor's layer the same fits are used, and are less sure, since they were made on insulators. They're corrected there by half of their mean miss on the clean face, for that precursor or else for others. Every site is taken to cover 0.2 nm², to match the calculated one, to ignore its neighbours and to trap each molecule that strikes it while it's empty. Desorption follows from that by detailed balance. “At once” marks a constant over kT/h, about 10¹³ s⁻¹, where this theory fails and no spread is given. A reaction's rate is how fast an unreacted site is converted for good, if that were its only reaction. A product can fall back until its by-product leaves, or until a further step uses it up, which is assumed to take a second. Only the time that a site spends unreacted is counted, so a rate can exceed that step's. An H atom that splits off an arriving molecule on a metal is assumed not to return. The rate includes the wait for a molecule, so it can't exceed the collisions, and methods that all reach that limit may still differ on the barrier. Tunnelling, other conformers and a weakly bound molecule's free gliding are left out, so the spread isn't the whole error. These are single steps on an ideal face, and not rates of growth."}, "known_errors": ["This method's transition states missed our check against measurements: r²SCAN+rVV10 put 18 of 19, mostly of small molecules on silicon and metals, lower against the gas than experiments do, and was off by 0.38 eV on average (76% of their mean size, or 3.7 decades in a rate at 250 °C), and rev-vdW-DF2 by 0.30 eV (59%). A second check judged r²SCAN+rVV10's mean errors by pass marks that we fixed beforehand. Its measurements are mostly of small molecules, and its desorptions mostly of weakly bound ones, near 200 K. The 55 free-energy barriers to desorption from metals were 22% off, mostly too high, which passes, but is no better than guessing one value for all (rev-vdW-DF2 was 30% off, mostly too low, and misses). Without Au and Ag r²SCAN+rVV10's error is 32%, which would miss. The 31 on bare oxides and graphite were 18% off, which passes (rev-vdW-DF2 was 29% off, and misses). The 20 prefactors of desorption were 1.5 decades off, mostly too high, which only just passes, but is no better than guessing one value for all. The 16 free-energy barriers to a first reaction on metals were 26% off, mostly too low, which misses (rev-vdW-DF2 was 26% off, mostly too low, and misses). The 14 free-energy barriers to a layer's decomposition on metals were 51% off, mostly too high, which misses, and is no better than guessing one value for all (rev-vdW-DF2 was 50% off, and misses). The worst was four times too high, in a perfect layer that left its fragments no free site, and 3 more layers gave no value. The 10 chances that a precursor reacts at a collision were 4.2 decades off, too high in 8, which misses, and is no better than guessing one value for all (rev-vdW-DF2 was 4.0 decades off, too high in 8, and misses). About half of those references are our estimates from the dose that saturates a face, whereas the calculation is for its best site. The 12 chances that H₂ or CH₄ reacts at a collision with a metal were 1.6 decades off, too high in 12, which passes (rev-vdW-DF2 was 1.0 decades off, too high in 10, and passes). The 43 full layers' densities were 27% off, which misses. On metals the outcome was right for 42 of 43 molecules that react on heating, and 18 of 27 that leave whole, which misses. Another 5 of its slowest cases hadn't ended. No rate was checked for a precursor of Mo, Ru or Hf, on a native oxide, or for any precursor on a layer.", "The layer is one packing in a small periodic cell, on an ideal slab, and a missing molecule repeats in every cell. A real layer has a range of gaps, and boundaries and dirt, and can spread aside to make room. A co-reactant can also change it, as by hydrolysing a silane's remaining ligands. So these numbers don't say whether a real film grows. No barrier in a layer has been checked against a measurement.", "Forty cases on layers were searched again, from another seed and with twice the effort. In r²SCAN+rVV10, 76 bound states moved by 0.06 eV on average (5% of the binding), and three were lower by 0.2 to 0.9 eV. 126 reactions' tops moved by 0.15 eV (13% of their mean distance from the gas's level): 12 were lower by 0.2 to 1.3 eV, and 14 higher by 0.2 to 1.0. So the fastest rate at 250 °C moved over a hundredfold on 17 of 75 faces. Both searches share their potentials and their rules for sites, and can miss the same path.", "Outside the rates, energies are electronic ones, extrapolated to no smearing, with no zero-point, thermal or entropy terms and no spin–orbit coupling. They hold for this slab and coverage, and the slab's size wasn't varied for this case.", "These are calculated steps on ideal slabs, and no forecast of whether or where a film grows, even where the methods agree. A rule that we built on such steps called 22 of 50 published cases of selective deposition rightly (44%), where always saying “no selectivity” gets 25."], "on_the_full_layer": {"the_layer_alone": {"room_above_the_roomiest_site_Å": 3.2, "work_function_eV": 3.72, "dipole_e_Å": 1.22}, "binding": {"value": {"quantity": "adsorption energy of the whole precursor, which is negative where it binds", "eV": {"r²SCAN+rVV10": -2.11, "optB88-vdW": -2.01, "rev-vdW-DF2": -1.6}, "agreement": "The slab's 3 methods with dispersion agree on the sign, and span 0.51 eV, or 24% of r²SCAN+rVV10's value."}, "held_by": "bonding of its Hf to an inhibitor's N and bonding of its O to the face's Ru", "shortest_distances_Å": {"its O to the face's Ru": 2.28, "its Hf to an inhibitor's N": 2.23}, "height_of_its_Hf_above_the_undisturbed_layer's_highest_heavy_atom_Å": 1.2, "bader_charge_of_the_bound_molecule_e": -0.05}, "reactions": [{"sort": "scission of one of its C–H bonds", "equation": "Hf(OiPr)₄ → C₁₂H₂₇HfO₄* + H*, by C–H scission", "outcome": "DFT converged a saddle. On the way in between the inhibitors, the potential found no hump that lay above both its own top of the reaction and a level 1.1 eV under the gas.", "doubts": ["Some of these results are doubtful; see the notes after them."], "values": [{"quantity": "energy of the saddle, from the layer and the gas apart", "eV": {"r²SCAN+rVV10": -1.15, "optB88-vdW": -0.96, "rev-vdW-DF2": -0.66}, "agreement": "The slab's 3 methods with dispersion agree on the sign, and span 0.49 eV, or 43% of r²SCAN+rVV10's value."}, {"quantity": "barrier, from the bound precursor to the saddle", "eV": {"r²SCAN+rVV10": 0.96, "optB88-vdW": 1.04, "rev-vdW-DF2": 0.94}, "agreement": "The slab's 3 methods with dispersion span 0.10 eV, or 10% of r²SCAN+rVV10's value."}, {"quantity": "that top less the same reaction's on the clean face, each from its own reactants apart, in its own cell and at its own best site, which needn't be the same one", "eV": {"r²SCAN+rVV10": 1.65, "optB88-vdW": 1.16, "rev-vdW-DF2": 1.39}, "agreement": "The slab's 3 methods with dispersion agree on the sign, and span 0.49 eV, or 30% of r²SCAN+rVV10's value."}, {"quantity": "reaction energy with all the products on the surface, from the layer and the gas apart", "eV": {"r²SCAN+rVV10": -1.68, "optB88-vdW": -1.46, "rev-vdW-DF2": -1.15}, "agreement": "The slab's 3 methods with dispersion agree on the sign, and span 0.53 eV, or 32% of r²SCAN+rVV10's value."}], "states": [{"state": "the reaction's top", "energy_eV": -1.15, "lengths_Å": {"C164–H170": 1.69, "H170–Ru97": 1.67, "C164–Ru97": 2.57}, "height_of_its_Hf_above_the_undisturbed_layer's_highest_heavy_atom_Å": 1.0, "bonded_neighbours_Å": {"Ru97": "H170 1.67, 9 Ru at 2.63 to 2.74", "C164": "O166 1.39, C163 1.52, C165 1.52", "H170": "Ru97 1.67"}, "bader_charges_e": {"Ru97": 0.04, "C164": 0.49, "H170": -0.11}, "work_function_eV": 3.46, "dipole_e_Å": 1.44}, {"state": "the products on the surface", "energy_eV": -1.68, "lengths_Å": {"C164–H170": 2.54, "H170–Ru97": 1.84, "C164–Ru97": 2.26}, "height_of_its_Hf_above_the_undisturbed_layer's_highest_heavy_atom_Å": 1.1, "bonded_neighbours_Å": {"Ru97": "H170 1.84, C164 2.26, 9 Ru at 2.62 to 2.82", "C164": "O166 1.44, C165 1.52, C163 1.52, Ru97 2.26", "H170": "Ru96 1.82, Ru97 1.84, Ru76 1.91"}, "bader_charges_e": {"Ru97": 0.14, "C164": 0.35, "H170": -0.26}, "work_function_eV": 3.47, "dipole_e_Å": 1.44}], "positions_Å": {"the reaction's top": "Ru77 2.69 12.47 12.36; Ru97 4.01 10.18 12.42; N101 -0.11 11.88 14.48; Hf140 1.14 13.40 15.52; C141 2.23 11.79 19.33; C142 1.09 12.06 18.36; C143 0.14 10.88 18.26; O144 1.62 12.34 17.08; H145 1.84 11.60 20.33; H146 2.80 10.92 19.00; H147 2.90 12.65 19.38; H148 0.53 12.94 18.70; H149 0.68 9.97 18.00; H150 -0.37 10.71 19.22; H151 -0.62 11.06 17.50; C152 2.35 17.06 17.34; C153 2.45 15.54 17.28; C154 3.84 15.07 17.71; O155 2.14 15.07 15.98; H156 1.36 17.40 17.04; H157 2.54 17.42 18.35; H158 3.09 17.52 16.67; H159 1.72 15.13 18.00; H160 3.91 13.99 17.60; H161 4.61 15.54 17.09; H162 4.03 15.33 18.75; C163 2.56 9.88 15.28; C164 3.42 11.02 14.78; C165 4.47 11.31 15.84; O166 2.69 12.16 14.48; H167 2.03 10.24 16.17; H168 1.83 9.50 14.54; H169 3.18 9.03 15.58; H170 4.72 10.99 13.71; H171 5.06 12.19 15.60; H172 5.15 10.47 15.98; H173 3.95 11.50 16.79; C174 -2.30 13.47 17.84; C175 -1.64 14.55 16.99; C176 -1.27 15.77 17.80; O177 -0.52 14.05 16.31; H178 -2.53 12.59 17.24; H179 -1.64 13.17 18.66; H180 -3.23 13.85 18.28; H181 -2.38 14.86 16.24; H182 -0.81 16.53 17.17; H183 -2.15 16.21 18.27; H184 -0.56 15.50 18.59"}, "notes_on_the_results": {"doubts": ["Its saddle wasn't followed down to the reactants and the products."]}}], "not_searched": ["No further reaction was searched, since in the learned potential the precursor reacts freely with the face itself."], "rates": {"celsius": [150, 250, 350], "gas_pressure_Pa": 10, "log10_collisions_with_a_site_per_second": [4.1, 4.1, 4.0], "the_whole_molecule": {"vibrations": "estimated", "entropy_of_adsorption_J_per_mol_K_at_250_C_and_1_bar": -304, "desorption": {"log10_prefactor_per_second_at_250_C": 23.7, "arrhenius_activation_energy_eV_at_250_C": {"r²SCAN+rVV10": 2.05, "rev-vdW-DF2": 1.54, "optB88-vdW": 1.95}, "log10_rate_constant_per_second": {"r²SCAN+rVV10": [-0.7, 4.0, 7.1], "rev-vdW-DF2": [5.3, 8.8, 11.2], "optB88-vdW": [0.5, 4.9, 7.9], "spread": [6.0, 4.8, 4.1]}}, "log10_share_of_sites_taken_if_it_did_not_react": {"r²SCAN+rVV10": [0.0, -0.3, -3.1], "rev-vdW-DF2": [-1.2, -4.8, -7.2], "optB88-vdW": [0.0, -0.9, -3.9], "spread": [1.2, 4.5, 4.1]}}, "reactions": [{"equation": "Hf(OiPr)₄ → C₁₂H₂₇HfO₄* + H*, by C–H scission", "note": "By r²SCAN+rVV10 at 150 °C its H could return within a second, so its rate holds only if that H is carried off.", "vibrations": "estimated", "over_its_transition_state_from_the_bound_molecule": {"log10_prefactor_per_second_at_250_C": 12.7, "arrhenius_activation_energy_eV_at_250_C": {"r²SCAN+rVV10": 0.84, "rev-vdW-DF2": 0.82, "optB88-vdW": 0.92}, "log10_rate_constant_per_second": {"r²SCAN+rVV10": [2.7, 4.6, 5.9], "rev-vdW-DF2": [2.9, 4.7, 6.0], "optB88-vdW": [1.7, 3.8, 5.2], "spread": [1.2, 0.9, 0.8]}}, "log10_reverse_rate_constant_per_second": {"r²SCAN+rVV10": [7.0, 8.1, 8.9], "rev-vdW-DF2": [7.4, 8.5, 9.2], "optB88-vdW": [7.4, 8.4, 9.2], "spread": [0.4, 0.4, 0.3]}, "log10_chance_that_a_colliding_molecule_reacts_before_it_leaves": {"r²SCAN+rVV10": [0.0, -0.1, -1.3], "rev-vdW-DF2": [-2.4, -4.1, -5.2], "optB88-vdW": [0.0, -1.2, -2.7], "spread": [2.4, 4.0, 3.9]}, "log10_rate_per_site_per_second": {"r²SCAN+rVV10": [2.7, 3.9, 2.8], "rev-vdW-DF2": [1.6, 0.0, -1.2], "optB88-vdW": [1.7, 2.8, 1.3], "spread": [1.1, 3.9, 4.0]}}]}}, "on_the_layer_with_one_molecule_missing": {"the_layer_alone": {"room_above_the_roomiest_site_Å": 4.9, "work_function_eV": 4.07, "dipole_e_Å": 0.94}, "binding": {"value": {"quantity": "adsorption energy of the whole precursor, which is negative where it binds", "eV": {"r²SCAN+rVV10": -2.79, "optB88-vdW": -2.39, "rev-vdW-DF2": -2.09}, "agreement": "The slab's 3 methods with dispersion agree on the sign, and span 0.70 eV, or 25% of r²SCAN+rVV10's value."}, "held_by": "bonding of its Hf to an inhibitor's N, bonding of its O to the face's Ru and bonding of its Hf to the face's Ru", "shortest_distances_Å": {"its O to the face's Ru": 2.19, "its Hf to an inhibitor's N": 2.17}, "height_of_its_Hf_above_the_undisturbed_layer's_highest_heavy_atom_Å": 0.9, "bader_charge_of_the_bound_molecule_e": -0.04}, "reactions": [{"sort": "scission of one of its C–H bonds", "equation": "Hf(OiPr)₄ → C₁₂H₂₇HfO₄* + H*, by C–H scission", "outcome": "DFT converged a saddle, which in the learned potential leads from the whole precursor to the products. On the way in between the inhibitors, the potential found no hump that lay above both its own top of the reaction and a level 1.1 eV under the gas.", "values": [{"quantity": "energy of the saddle, from the layer and the gas apart", "eV": {"r²SCAN+rVV10": -1.88, "optB88-vdW": -1.47, "rev-vdW-DF2": -1.25}, "agreement": "The slab's 3 methods with dispersion agree on the sign, and span 0.63 eV, or 34% of r²SCAN+rVV10's value."}, {"quantity": "barrier, from the bound precursor to the saddle", "eV": {"r²SCAN+rVV10": 0.91, "optB88-vdW": 0.92, "rev-vdW-DF2": 0.84}, "agreement": "The slab's 3 methods with dispersion span 0.08 eV, or 9% of r²SCAN+rVV10's value."}, {"quantity": "that top less the same reaction's on the clean face, each from its own reactants apart, in its own cell and at its own best site, which needn't be the same one", "eV": {"r²SCAN+rVV10": 0.92, "optB88-vdW": 0.66, "rev-vdW-DF2": 0.8}, "agreement": "The slab's 3 methods with dispersion agree on the sign, and span 0.26 eV, or 28% of r²SCAN+rVV10's value."}, {"quantity": "reaction energy with all the products on the surface, from the layer and the gas apart", "eV": {"r²SCAN+rVV10": -2.59, "optB88-vdW": -2.13, "rev-vdW-DF2": -1.92}, "agreement": "The slab's 3 methods with dispersion agree on the sign, and span 0.67 eV, or 26% of r²SCAN+rVV10's value."}], "states": [{"state": "the reaction's top", "energy_eV": -1.88, "lengths_Å": {"C151–H157": 1.54, "H157–Ru97": 1.66, "C151–Ru97": 2.4}, "height_of_its_Hf_above_the_undisturbed_layer's_highest_heavy_atom_Å": 0.6, "bonded_neighbours_Å": {"Ru97": "H157 1.66, C151 2.40, 9 Ru at 2.61 to 2.75", "C151": "O153 1.40, C150 1.52, C152 1.53, Ru97 2.40", "H157": "Ru97 1.66"}, "bader_charges_e": {"Ru97": 0.06, "C151": 0.45, "H157": -0.06}, "work_function_eV": 3.44, "dipole_e_Å": 1.48}, {"state": "the products on the surface", "energy_eV": -2.59, "lengths_Å": {"C151–H157": 2.42, "H157–Ru97": 1.86, "C151–Ru97": 2.21}, "height_of_its_Hf_above_the_undisturbed_layer's_highest_heavy_atom_Å": 0.6, "bonded_neighbours_Å": {"Ru97": "H157 1.86, C151 2.21, 9 Ru at 2.63 to 2.81", "C151": "O153 1.43, C150 1.52, C152 1.52, Ru97 2.21", "H157": "Ru93 1.82, Ru98 1.85, Ru97 1.86"}, "bader_charges_e": {"Ru97": 0.17, "C151": 0.37, "H157": -0.27}, "work_function_eV": 3.51, "dipole_e_Å": 1.41}], "positions_Å": {"the reaction's top": "Ru77 2.71 12.43 12.31; Ru81 3.99 14.80 12.39; Ru97 4.04 10.16 12.35; Hf127 1.81 13.60 15.13; C128 3.50 16.33 16.51; C129 4.28 15.69 15.38; C130 5.49 14.92 15.84; O131 3.42 14.84 14.59; H132 4.15 17.00 17.08; H133 3.10 15.57 17.19; H134 2.66 16.91 16.13; H135 4.62 16.50 14.70; H136 5.19 14.08 16.47; H137 6.16 15.57 16.41; H138 6.05 14.54 14.98; C139 1.79 11.78 18.75; C140 2.48 13.03 18.21; C141 3.85 13.19 18.85; O142 2.60 12.95 16.81; H143 0.88 11.56 18.18; H144 1.52 11.91 19.80; H145 2.45 10.91 18.68; H146 1.87 13.90 18.47; H147 4.32 14.12 18.54; H148 4.50 12.36 18.57; H149 3.76 13.20 19.94; C150 5.00 11.39 15.06; C151 3.65 10.84 14.62; C152 3.06 9.99 15.75; O153 2.78 11.90 14.34; H154 4.90 11.79 16.08; H155 5.31 12.26 14.45; H156 5.80 10.65 15.05; H157 3.19 9.71 13.70; H158 2.90 10.65 16.60; H159 2.11 9.53 15.45; H160 3.75 9.20 16.04; C161 0.05 16.20 17.92; C162 -0.46 15.07 17.04; C163 -0.96 13.88 17.86; O164 0.52 14.68 16.10; H165 0.36 17.05 17.31; H166 0.91 15.87 18.50; H167 -0.73 16.53 18.60; H168 -1.33 15.46 16.49; H169 -1.21 13.04 17.20; H170 -1.85 14.16 18.41; H171 -0.20 13.55 18.57"}}], "not_searched": ["No further reaction was searched, since in the learned potential the precursor reacts freely with the face itself."], "rates": {"celsius": [150, 250, 350], "gas_pressure_Pa": 10, "log10_collisions_with_a_site_per_second": [4.1, 4.1, 4.0], "the_whole_molecule": {"vibrations": "estimated", "entropy_of_adsorption_J_per_mol_K_at_250_C_and_1_bar": -299, "desorption": {"log10_prefactor_per_second_at_250_C": 23.5, "arrhenius_activation_energy_eV_at_250_C": {"r²SCAN+rVV10": 2.73, "rev-vdW-DF2": 2.03, "optB88-vdW": 2.33}, "log10_rate_constant_per_second": {"r²SCAN+rVV10": [-9.1, -2.8, 1.4], "rev-vdW-DF2": [-0.7, 3.9, 7.0], "optB88-vdW": [-4.3, 1.0, 4.6], "spread": [8.4, 6.7, 5.6]}}, "log10_share_of_sites_taken_if_it_did_not_react": {"r²SCAN+rVV10": [0.0, 0.0, 0.0], "rev-vdW-DF2": [0.0, -0.2, -3.0], "optB88-vdW": [0.0, 0.0, -0.7], "spread": [0.0, 0.2, 3.0]}}, "reactions": [{"equation": "Hf(OiPr)₄ → C₁₂H₂₇HfO₄* + H*, by C–H scission", "note": "By r²SCAN+rVV10 at 150 °C its H could return within a second, so its rate holds only if that H is carried off.", "vibrations": "estimated", "over_its_transition_state_from_the_bound_molecule": {"log10_prefactor_per_second_at_250_C": 12.6, "arrhenius_activation_energy_eV_at_250_C": {"r²SCAN+rVV10": 0.79, "rev-vdW-DF2": 0.72, "optB88-vdW": 0.81}, "log10_rate_constant_per_second": {"r²SCAN+rVV10": [3.2, 5.0, 6.2], "rev-vdW-DF2": [4.0, 5.7, 6.8], "optB88-vdW": [3.0, 4.8, 6.1], "spread": [1.0, 0.9, 0.7]}}, "log10_reverse_rate_constant_per_second": {"r²SCAN+rVV10": [4.6, 6.1, 7.2], "rev-vdW-DF2": [5.1, 6.6, 7.6], "optB88-vdW": [5.2, 6.6, 7.6], "spread": [0.6, 0.5, 0.4]}, "log10_chance_that_a_colliding_molecule_reacts_before_it_leaves": {"r²SCAN+rVV10": [0.0, 0.0, 0.0], "rev-vdW-DF2": [0.0, 0.0, -0.4], "optB88-vdW": [0.0, 0.0, 0.0], "spread": [0.0, 0.0, 0.4]}, "log10_rate_per_site_per_second": {"r²SCAN+rVV10": [3.1, 4.0, 4.0], "rev-vdW-DF2": [3.8, 4.0, 3.6], "optB88-vdW": [3.0, 4.0, 4.0], "spread": [0.8, 0.0, 0.4]}}]}}, "run_times": ["annealing of the layer with the learned potential PET-MAD and D3(BJ), 2 runs (126 to 139 atoms): 431 to 497 s each on 16 vCPUs (AMD EPYC).", "search for the precursor's poses on the layer with the learned potential PET-MAD and D3(BJ), 2 runs (171 to 184 atoms): 1,371 to 1,438 s each on 16 vCPUs (AMD EPYC).", "search for the precursor's reaction in the layer with the learned potential PET-MAD and D3(BJ), 2 runs (171 to 184 atoms): 2,878 to 3,808 s each on 16 vCPUs (AMD EPYC).", "r²SCAN+rVV10 relaxation of a molecule in the DFT code, with the learned potential PET-MAD choosing the steps (45 atoms): 133 s on 16 vCPUs (AMD EPYC).", "r²SCAN+rVV10 single point of a molecule in the DFT code, with a search for lower electronic states (45 atoms): 87 s on 16 vCPUs (AMD EPYC).", "r²SCAN+rVV10 relaxation, with the learned potential PET-MAD choosing the steps, 7 runs (126 to 184 atoms): 87 to 1,107 s each on 16 vCPUs (AMD EPYC, Intel Xeon).", "anneals by molecular dynamics, and relaxations with a learned potential, and not DFT, 6 runs (171 to 184 atoms): 134 to 301 s each on one shared H100.", "r²SCAN+rVV10 single point, with a search for lower electronic states, 8 runs (126 to 184 atoms): 1,545 to 2,944 s each on 16 vCPUs (AMD EPYC, Intel Xeon).", "r²SCAN+rVV10 search for a saddle in the DFT code, with the learned potential PET-MAD choosing the steps, 3 runs (171 to 184 atoms): 501 to 925 s each on 16 vCPUs (AMD EPYC, Intel Xeon).", "rev-vdW-DF2 single point, with a search for lower electronic states, 8 runs (126 to 184 atoms): 858 to 1,659 s each on 16 vCPUs (AMD EPYC, Intel Xeon).", "optB88-vdW single point, with a search for lower electronic states, 8 runs (126 to 184 atoms): 970 to 1,636 s each on 16 vCPUs (AMD EPYC, Intel Xeon).", "rev-vdW-DF2 single point of a molecule in the DFT code, with a search for lower electronic states (45 atoms): 51 s on 16 vCPUs (AMD EPYC).", "optB88-vdW single point of a molecule in the DFT code, with a search for lower electronic states (45 atoms): 54 s on 16 vCPUs (AMD EPYC)."]}